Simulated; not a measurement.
{"step": "CHCHCHCC* → CHCHCH* + C2*", "face": "NiSi(111)", "about": "Part of a network of reactions for the thermal atomic layer deposition of NiSi on itself. The slab was cut from the crystal at rev-vdW-DF2's lattice (a = 5.156, b = 3.364, c = 5.600 Å), and is 8.2 Å thick, with its lowest 57% of atoms held and Ni and Si outermost. In rev-vdW-DF2 it had the lowest surface energy, by only 1 to 3%, of 39 endings of 9 low-index faces that aren't polar, each in its smallest cell, at chemical potentials midway between those of the film's equilibria with its two neighbouring solids. In rev-vdW-DF2's tests of this slab with Cl, CO and an adatom, a finer k-mesh than the energies' moved an energy of adsorption by up to 0.01 eV (0.8%), a wider cell (where the site was the same) by 0.009 eV (0.7%), and more held layers by 0.03 eV (2.3%), where the percentages are of those energies' mean size.", "method": "Plane-wave PAW DFT in our DFT code. rev-vdW-DF2 made the structures and vibrations, from starts that learned potentials proposed, and r²SCAN+rVV10, optB88-vdW and RPBE are single points on those structures. optB88-vdW is close kin to rev-vdW-DF2, so their agreement shows little, and RPBE has no dispersion, so it binds large fragments too weakly. A star marks what is adsorbed. Each fragment is alone in its cell on a clean face, where a film that grows is crowded and rough. Energies are electronic, with no zero-point energy unless they say so. The slab is Ni42Si48, with its lowest 51 atoms held, in a cell of 1.16 nm² by 25 Å, with a dipole correction. Its k-mesh is 2×2 shifted for structures and 3×3 shifted for energies, which are extrapolated from a Gaussian smearing of 0.2 eV. Each energy had a search for lower electronic states. rev-vdW-DF2's also tested for a magnet, and the other methods have spin only where it found one. Wavenumbers are with the slab held still, so by the reduced mass the stretch of a bond to one of its atoms is too low, by up to about half where that atom is much the lighter. Reactants and products are each at their lowest found, and apart, from runs that aren't among those timed here. Atoms count as bonded within 1.22 times the sum of their covalent radii plus 0.1 Å, and hollows of different stacking aren't told apart.", "search": "The learned potential PET-MAD began 18 scans and 40 guesses with the bonds half made, and refined the lowest, which it also tried at 24 other places. Another learned potential climbed from 32 copies of the lowest tops. DFT tried 2 of the lowest paths, and a lower one may exist. Moves between sites and conformers are taken to be faster than the step. One calculator jumped between all these structures, which is the likely cause of any warning on its trajectory's energy.", "known_errors": ["Against 15 barriers of small molecules on Ru, Rh, Ir and NiAl, derived from measurements (three are those of functionals that match molecular beams, one of them RPBE), the mean absolute error was 0.41 eV (46% of the mean size) in rev-vdW-DF2, 0.50 (55%) in r²SCAN+rVV10, 0.35 (39%) in optB88-vdW and 0.16 (18%) in RPBE. On average rev-vdW-DF2 put the 7 from the gas 0.56 eV (77%) too low, the 5 splittings on the surface 0.29 eV (31%) too low and the 3 recombinations 0.28 eV (22%) too high. In rev-vdW-DF2, 29 differences between them of over 0.2 eV (0.87 on average) were 58% off, and 86% had the right sign. So rev-vdW-DF2 missed our pass mark (0.2 eV and 25%, with differences under 50% off and 85% right in sign). RPBE met it. Trends between faces are barely tested. No measured case had a halogen, a precursor or a large ligand, or was on Mo or a silicide.", "A random 162 steps were searched again on PET-MAD alone, about three times as hard and from another seed. In rev-vdW-DF2 its top was over 0.1 eV lower (about 14% of a typical barrier) in 24, and that much higher in 11. Only 10 of the lower ones were converged saddles that lead to the products, and those were at most 0.5 eV lower.", "As a test of the program alone, VASP made r²SCAN+rVV10 single points on the same structures for 1099 steps of smaller fragments without spin. Its barriers differed from our DFT code's by a mean 0.004 eV (0.6% of their mean size), and by at most 0.03."], "outcome": "The top is a saddle that was converged on DFT's forces, with a negative curvature along its mode. DFT relaxations from its two sides gave the structures before and after it. Those could stop at 0.05 eV/Å, so either may be a shelf and no true minimum.", "top_above_the_reactants_eV": {"rev-vdW-DF2": 1.52, "r²SCAN+rVV10": 1.47, "optB88-vdW": 1.54, "RPBE": 1.61, "range": "0.14 eV, 9% of their mean size (0.07 eV without RPBE)"}, "reaction_energy_eV": {"rev-vdW-DF2": -0.01, "r²SCAN+rVV10": -0.2, "optB88-vdW": -0.03, "RPBE": -0.01, "range": "0.19 eV, of values near zero (0.19 eV without RPBE)", "signs": "too near zero to tell"}, "rates": {"about": "By transition-state theory, at kT/h over the highest in free energy of the top and the two sides, with no tunnelling, diffusion or count of equivalent paths. Where two fragments meet, a constant is per site, and is to be multiplied by both coverages. The adsorbate's atoms vibrate harmonically on a rigid slab, with imaginary modes and those under 50 cm⁻¹ raised to that, which understates the entropy of what is loosely bound.", "°C": [200, 300, 400], "forward": {"rev-vdW-DF2_zero_point_change_to_the_top_eV": -0.07, "rev-vdW-DF2_prefactor_over_the_top_at_300_°C_per_s": "4.1e+12", "log10_rate_constant_per_s": {"rev-vdW-DF2": [-3.0, -0.2, 1.7], "r²SCAN+rVV10": [-2.4, 0.2, 2.1], "optB88-vdW": [-3.2, -0.4, 1.6], "RPBE": [-3.9, -1.0, 1.1], "range": [1.5, 1.2, 1.0], "range_without_RPBE": [0.8, 0.6, 0.5]}}, "backward": {"rev-vdW-DF2_zero_point_change_to_the_top_eV": -0.04, "rev-vdW-DF2_prefactor_over_the_top_at_300_°C_per_s": "5.8e+12", "log10_rate_constant_per_s": {"rev-vdW-DF2": [-3.1, -0.3, 1.7], "r²SCAN+rVV10": [-4.7, -1.6, 0.6], "optB88-vdW": [-3.6, -0.7, 1.3], "RPBE": [-4.1, -1.1, 1.0], "range": [1.6, 1.3, 1.1], "range_without_RPBE": [1.6, 1.3, 1.1]}}}, "in_rev-vdW-DF2": {"apart": {"CHCHCHCC*": "C to 2 Si; C to 1 Ni and 1 Si; C to 1 Ni; C to 1 Si", "CHCHCH*": "C to 2 Si; C to 1 Si", "C2*": "C to 1 Ni and 2 Si (×2)"}, "along_the_path": {"before": {"eV_against_the_top_on_the_structures_mesh": -0.95, "parting_C2–C3_Å": 1.49, "bonded": "C to 1 Ni and 2 Si; C to 2 Si (×2); C to 1 Si"}, "top": {"eV_against_the_top_on_the_structures_mesh": 0.0, "parting_C2–C3_Å": 2.18, "bonded": "C to 1 Ni and 2 Si (×2); C to 1 Si; C to 2 Si"}, "after": {"eV_against_the_top_on_the_structures_mesh": -1.06, "parting_C2–C3_Å": 2.98, "bonded": "C to 1 Ni and 2 Si (×2); C to 1 Ni and 1 Si; C to 2 Si"}}, "at_the_top": {"bonds_to_the_slab_Å": {"C1–Si(s)": [1.85, 1.95], "C1–Ni(s)": [2.07], "C2–Si(s)": [1.97, 2.06], "C2–Ni(s)": [2.13], "C3–Si(s)": [1.89], "C7–Si(s)": [1.94, 2.0]}, "own_bonds_Å": {"C1–C2": 1.4, "C3–H4": 1.09, "C3–C5": 1.38, "C5–H6": 1.1, "C5–C7": 1.46, "C7–H8": 1.1}, "bader_charge_e": -3.99, "bader_charges_e": {"C1": -1.34, "C2": -0.98, "C3": -0.65, "H4": 0.06, "C5": -0.0, "H6": 0.04, "C7": -1.15, "H8": 0.04}, "work_function_eV": {"clean": 4.92, "with_it": 4.53}, "d_band_centre_of_the_bonded_atoms_when_clean_eV": -2.19, "largest_move_of_a_slab_atom_Å": 0.51, "wavenumbers_cm-1": "289i 223 232 315 362 393 448 483 492 521 674 699 707 859 914 987 1101 1188 1207 1263 1408 3010 3028 3049", "structure_Å": "C1 0.00 0.00 0.24; C2 -0.11 -1.39 0.26; C3 0.98 -2.44 1.84; H4 1.39 -1.77 2.60; C5 -0.03 -3.32 2.19; H6 -0.30 -3.39 3.25; C7 -0.86 -4.05 1.25; H8 -1.68 -4.61 1.73; Ni(s) 0.80 -0.70 -1.54; Si(s) -1.56 0.51 -0.62; Si(s) 1.66 0.96 -0.12; Si(s) -1.52 -2.71 -0.08; Si(s) 1.72 -2.33 0.11; Si(s) 0.01 -5.04 -0.17"}}, "run_times": ["a search for a fragment's poses with the learned potential PET-MAD (98 atoms): 911 s on 16 vCPUs (AMD EPYC).", "a search for a step's saddles with the learned potential PET-MAD (98 atoms): 1,313 s on 16 vCPUs (AMD EPYC).", "rev-vdW-DF2 search for a saddle and its ends in our DFT code, with the learned potential PET-MAD choosing the steps (98 atoms): 666 s on 16 vCPUs (AMD EPYC).", "rev-vdW-DF2 relaxation of a slab in our DFT code (90 atoms): 40 s on 16 vCPUs (AMD EPYC).", "rev-vdW-DF2 single point on a slab in our DFT code, with a search for lower electronic states, 3 runs (90 to 98 atoms): 27 to 306 s each on 16 vCPUs (AMD EPYC).", "r²SCAN+rVV10 single point on a slab in our DFT code, with a search for lower electronic states, 2 runs (90 to 98 atoms): 126 to 198 s each on 16 vCPUs (AMD EPYC).", "optB88-vdW single point on a slab in our DFT code, with a search for lower electronic states, 2 runs (90 to 98 atoms): 44 to 79 s each on 16 vCPUs (AMD EPYC).", "RPBE single point on a slab in our DFT code, with a search for lower electronic states, 2 runs (90 to 98 atoms): 29 to 55 s each on 16 vCPUs (AMD EPYC).", "searches for saddles and their ends with a learned potential, and not DFT (98 atoms): 24 s on one shared H100.", "rev-vdW-DF2 force constants of an adsorbate by finite differences in our DFT code, 2 runs (98 atoms): 424 to 495 s each on 16 vCPUs (AMD EPYC)."]}